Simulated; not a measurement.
{"material": "amorphous SiO₂/largely crystalline HfO₂ with an oxide layer of 50% Dy and 50% Zr, at 3.6×10¹⁴ cations/cm²", "family": "thinner and thicker dipole layers between amorphous silica and largely crystalline hafnia", "design": {"dopant": "Dy", "codopant": "Zr", "share": 50, "cations": 4}, "added_cations_1e14_per_cm2": {"Dy": 1.81, "Zr": 1.81}, "method": "Learned potentials made this structure. NEP89 quenched the two films, and PET-MAD relaxed them, and then, with every mass set to 25 u, melted the middle of the stack at 5000 K, held it at 3200 K for 4.5 ps, cooled it to 1400 K in 9 ps and then to 100 K, and relaxed it. r²SCAN in our DFT code at 500 eV (PAW, Γ point, dipole correction) then relaxed it for up to 12 steps, towards 0.12 eV/Å. Atoms tagged 0 stayed where the potentials put them, and those tagged 2 moved as one body. The undoped stacks' and crystalline oxides' values were calculated beforehand in our DFT code, with the same PAW files. A threshold shift is the vacuum step of a blank, which is the same stack with a layer of HfO₂, less this stack's. The learned potential is poor for open 4f shells, so it melted Y in place of Dy, and only the DFT relaxation tells the two apart. There Dy is trivalent, with its 4f electrons held in the core, so their levels are left out of the gap. The blank's layer has as many cations as this one. What HSE06 adds to the blank is taken from a blank with eight. No cell was tested for whether bonds still join the silica to the hafnia.", "check_against_measurements": "At this dose the method failed its check. With La, Al and Y, mean shifts from the blank were 0.165 V off, where predicting no shift gives 0.166, though the three came out in the measured order. From the stack with no layer, which wasn't the check's zero, they were 0.05 V off. The measured values were interpolated or scaled from other doses, and the other elements and quantities are unchecked at this one. Measured with Dy alone, in other stacks: about −0.25 V from a 1 nm cap, of which an unknown share reached the interface (Van Elshocht et al., Journal of Vacuum Science and Technology B 27, 209, 2009). No measured shift was compared for Zr.", "limits": "There is no silicon channel, gate metal or fixed charge, and the layer was put at the interface by hand. The potentials have no explicit long-range electrostatics. PET-MAD's energies favour large dipoles more than r²SCAN's do, so it probably exaggerates differences between layers. The slab's free faces can set its gap. The melt's height is fixed by an assumed volume for each oxide, which the added thickness mostly repeats.", "note": "This is one small glass. Its step scatters from glass to glass by 0.6 to 1.2 V, depending on the layer, so only the mean of many is a prediction. A state's shares are as our DFT code divides it among the atoms, and another division would give other shares.", "caution": "Some of these results are doubtful; see the notes after them.", "zero_of_the_shifts": "The blank only adds HfO₂ to HfO₂, which should shift nothing, yet its vacuum step lies 0.21 ± 0.05 V from that of the stack with no layer, for an unknown cause. So the zero of these shifts is unsure by about that much, and those from the blank were mostly more negative than the measured ones. This layer's mean shift is negative from the blank and positive from the stack with no layer, so the calculation doesn't show which way it moves a threshold.", "threshold_shift_of_all_cells_V": {"mean": -0.064, "standard_error": 0.065, "cells": 128, "mean_from_the_stack_with_no_layer": 0.15}, "r2SCAN": {"vacuum_step_hafnia_less_silica_eV": -0.767, "slab_gap_eV": 4.499, "highest_filled_state_shares": {"Si": 0.0, "O": 0.95, "Hf": 0.05, "Zr": 0.0, "Dy": 0.0}, "lowest_empty_state_shares": {"Si": 0.01, "O": 0.36, "Hf": 0.09, "Zr": 0.52, "Dy": 0.02}, "threshold_shift_V": -0.589, "largest_force_left_eV_per_angstrom": 0.063, "dopants": {"Dy": {"effective_coordination_number": 4.2, "oxygen_bond_angstrom": 2.178, "share_of_its_oxygens_on_Si": 0.78, "share_of_its_oxygens_on_Hf": 0.44}, "Zr": {"effective_coordination_number": 4.53, "oxygen_bond_angstrom": 2.052, "share_of_its_oxygens_on_Si": 0.6, "share_of_its_oxygens_on_Hf": 0.6}}, "Si_O_Si_bridges": 42, "oxygens_on_one_Si": 12, "O_O_bonds": 0}, "structure_from_the_learned_potentials": {"cell_angstrom": [10.5, 10.5, 28.0], "elements": "Si Si O O O O Si Si O Si Si Si O O Si O O O O O Si Si Si O Si Si O O Si Si O Si O O O O O Si Si O O O O O O O O O O O Si O Si O O O Si O O O Si O O O O O O O O Si Si O O O O O O O O Hf Hf O Hf Hf O O Hf O O Hf Hf O O O Hf O O O O O O O Hf O O Hf Hf Hf Hf O O Hf Hf O O O Hf Hf O O O O O O Hf O O Hf Hf O O O O Hf O O Hf O O O Hf O Hf O O Zr O Dy O O O Dy O O Zr", "tags": "01010001011101111101010101100000111011110001101110110101101000011001101012222211222222211221121212121111111222211221222111212212121221111122111111111111111", "positions_angstrom": [[0.085, 1.847, 6.406], [1.016, 8.115, 9.435], [5.733, 1.923, 9.068], [4.391, 2.79, 12.499], [9.48, 2.924, 5.775], [9.494, 8.159, 6.346], [8.336, 3.964, 6.402], [1.885, 10.151, 11.666], [6.788, 7.422, 6.116], [4.365, 4.02, 11.442], [7.076, 1.686, 9.916], [7.35, 9.517, 11.555], [6.843, 3.628, 5.827], [3.846, 7.694, 12.654], [4.417, 8.579, 11.43], [3.758, 6.13, 14.922], [5.798, 4.812, 11.349], [1.123, 5.117, 14.462], [8.656, 5.58, 6.297], [6.003, 7.421, 14.257], [0.212, 9.227, 6.697], [0.457, 2.409, 11.515], [4.4, 2.756, 8.673], [9.647, 1.996, 12.412], [8.275, 7.118, 6.778], [8.692, 7.142, 9.901], [1.303, 8.885, 10.851], [4.267, 8.167, 5.335], [3.259, 9.254, 6.085], [3.869, 7.798, 8.453], [1.657, 8.867, 5.974], [5.261, 3.991, 6.088], [1.237, 1.014, 11.071], [8.14, 5.807, 10.69], [3.722, 8.872, 14.939], [4.216, 2.88, 5.463], [5.95, 8.808, 11.783], [7.29, 0.163, 14.247], [7.377, 4.518, 11.355], [3.819, 3.453, 10.002], [1.594, 2.156, 5.857], [10.28, 0.24, 6.21], [2.362, 7.375, 8.881], [4.539, 8.0, 9.913], [6.974, 0.476, 10.971], [8.092, 7.309, 8.398], [8.405, 1.378, 9.076], [5.729, 0.191, 14.024], [10.219, 3.162, 10.218], [3.715, 9.208, 7.655], [8.738, 2.794, 13.469], [8.308, 8.51, 10.719], [5.203, 6.975, 6.014], [7.499, 3.123, 10.551], [8.313, 3.641, 7.982], [7.757, 9.774, 15.511], [10.297, 4.723, 15.214], [0.012, 2.103, 8.008], [10.314, 7.062, 9.764], [4.516, 6.73, 7.454], [3.172, 1.799, 6.134], [5.078, 5.465, 5.388], [3.427, 1.845, 7.745], [3.378, 5.086, 12.125], [1.468, 3.186, 12.499], [3.462, 0.288, 5.578], [4.916, 3.97, 7.7], [3.555, 10.031, 11.464], [8.004, 9.699, 13.044], [9.313, 2.744, 8.876], [4.404, 7.5, 14.227], [0.502, 9.185, 8.316], [1.825, 10.195, 13.309], [4.185, 4.308, 20.853], [1.709, 2.552, 22.61], [4.518, 6.057, 22.664], [9.767, 2.55, 22.665], [1.709, 6.055, 22.611], [10.317, 0.889, 16.948], [9.153, 6.061, 17.459], [3.075, 9.554, 21.137], [6.958, 9.556, 22.609], [5.663, 7.803, 22.239], [0.411, 4.3, 22.24], [4.185, 0.805, 20.854], [1.657, 7.805, 20.652], [0.41, 7.801, 22.239], [2.659, 4.367, 16.988], [0.218, 9.67, 18.787], [0.413, 0.801, 22.24], [8.326, 9.553, 21.137], [7.949, 6.081, 19.062], [5.188, 4.351, 16.895], [9.437, 0.802, 20.852], [4.022, 2.712, 17.079], [6.908, 7.801, 20.652], [2.293, 7.948, 16.872], [1.709, 9.553, 22.61], [10.227, 9.003, 15.243], [6.959, 6.056, 22.612], [7.975, 4.273, 17.14], [2.775, 9.59, 18.951], [6.554, 4.313, 18.56], [2.268, 0.165, 16.58], [4.872, 0.808, 16.986], [1.218, 7.827, 18.6], [1.407, 4.314, 18.539], [3.074, 6.057, 21.138], [5.66, 0.804, 22.24], [4.517, 9.554, 22.664], [6.955, 2.553, 22.609], [3.973, 9.485, 17.274], [9.17, 9.704, 17.156], [9.768, 6.051, 22.662], [1.658, 4.304, 20.654], [5.002, 7.772, 17.041], [8.324, 2.551, 21.138], [8.325, 6.052, 21.137], [4.515, 2.557, 22.665], [7.983, 9.508, 18.861], [2.775, 2.436, 18.752], [9.27, 5.965, 15.276], [9.435, 4.3, 20.854], [8.017, 2.602, 19.091], [3.075, 2.556, 21.137], [6.907, 0.803, 20.653], [0.228, 2.61, 18.736], [5.66, 4.305, 22.241], [9.148, 2.571, 17.425], [6.905, 4.305, 20.654], [5.436, 6.023, 18.735], [1.658, 0.806, 20.652], [9.436, 7.803, 20.85], [6.524, 7.781, 18.521], [7.7, 7.5, 16.889], [2.766, 6.11, 18.91], [6.466, 0.825, 18.556], [10.088, 7.831, 17.414], [4.186, 7.806, 20.851], [9.767, 9.551, 22.664], [1.315, 0.783, 18.454], [0.224, 5.939, 18.826], [3.976, 6.005, 17.175], [5.455, 9.548, 18.744], [7.778, 1.704, 14.145], [1.62, 9.293, 15.244], [10.498, 4.358, 16.824], [3.921, 1.012, 13.609], [3.425, 2.648, 15.038], [7.826, 1.061, 17.147], [8.021, 4.127, 12.815], [8.024, 7.741, 14.697], [5.462, 2.596, 18.689], [9.605, 3.326, 14.745], [2.757, 4.23, 13.79]]}, "structure_after_r2SCAN": {"cell_angstrom": [10.5, 10.5, 28.0], "elements": "Si Si O O O O Si Si O Si Si Si O O Si O O O O O Si Si Si O Si Si O O Si Si O Si O O O O O Si Si O O O O O O O O O O O Si O Si O O O Si O O O Si O O O O O O O O Si Si O O O O O O O O Hf Hf O Hf Hf O O Hf O O Hf Hf O O O Hf O O O O O O O Hf O O Hf Hf Hf Hf O O Hf Hf O O O Hf Hf O O O O O O Hf O O Hf Hf O O O O Hf O O Hf O O O Hf O Hf O O Zr O Dy O O O Dy O O Zr", "tags": "01010001011101111101010101100000111011110001101110110101101000011001101012222211222222211221121212121111111222211221222111212212121221111122111111111111111", "positions_angstrom": [[0.085, 1.847, 6.406], [1.004, 8.104, 9.423], [5.733, 1.923, 9.068], [4.318, 2.956, 12.496], [9.48, 2.924, 5.775], [9.494, 8.159, 6.346], [8.336, 3.964, 6.402], [1.788, 10.255, 11.52], [6.788, 7.422, 6.116], [4.263, 4.118, 11.386], [7.067, 1.707, 9.907], [7.255, 9.523, 11.504], [6.843, 3.628, 5.827], [3.589, 7.881, 12.53], [4.305, 8.716, 11.358], [3.348, 6.357, 14.772], [5.697, 4.902, 11.224], [0.773, 5.231, 14.188], [8.656, 5.58, 6.297], [5.637, 7.534, 14.164], [0.212, 9.227, 6.697], [0.374, 2.466, 11.464], [4.4, 2.756, 8.673], [9.564, 2.099, 12.386], [8.275, 7.118, 6.778], [8.674, 7.152, 9.899], [1.237, 8.921, 10.81], [4.267, 8.167, 5.335], [3.259, 9.254, 6.085], [3.869, 7.798, 8.453], [1.657, 8.867, 5.974], [5.261, 3.991, 6.088], [1.091, 1.084, 10.906], [8.095, 5.824, 10.648], [3.406, 9.107, 14.803], [4.216, 2.88, 5.463], [5.844, 8.847, 11.744], [6.997, 0.272, 14.095], [7.265, 4.571, 11.282], [3.764, 3.453, 9.97], [1.594, 2.156, 5.857], [10.28, 0.24, 6.21], [2.362, 7.375, 8.881], [4.527, 8.057, 9.887], [6.931, 0.476, 10.913], [8.092, 7.309, 8.398], [8.414, 1.391, 9.101], [5.469, 0.329, 13.736], [10.159, 3.258, 10.192], [3.715, 9.208, 7.655], [8.566, 2.865, 13.386], [8.246, 8.496, 10.733], [5.203, 6.975, 6.014], [7.433, 3.149, 10.539], [8.313, 3.641, 7.982], [7.312, 9.898, 15.411], [9.978, 4.914, 15.028], [0.012, 2.103, 8.008], [10.295, 7.063, 9.767], [4.516, 6.73, 7.454], [3.172, 1.799, 6.134], [5.078, 5.465, 5.388], [3.427, 1.845, 7.745], [3.24, 5.207, 11.984], [1.434, 3.188, 12.423], [3.462, 0.288, 5.578], [4.916, 3.97, 7.7], [3.454, 10.171, 11.304], [7.833, 9.762, 13.009], [9.313, 2.744, 8.876], [4.057, 7.716, 14.12], [0.502, 9.185, 8.316], [1.639, 10.375, 13.14], [3.713, 4.551, 20.628], [1.236, 2.795, 22.386], [4.045, 6.3, 22.44], [9.295, 2.793, 22.441], [1.236, 6.298, 22.387], [9.947, 1.156, 16.723], [8.746, 6.277, 17.261], [2.602, 9.797, 20.913], [6.485, 9.799, 22.385], [5.19, 8.046, 22.015], [-0.061, 4.542, 22.016], [3.713, 1.048, 20.629], [1.185, 8.048, 20.427], [-0.062, 8.044, 22.014], [2.274, 4.588, 16.794], [-0.211, 9.93, 18.56], [-0.059, 1.043, 22.016], [7.853, 9.796, 20.913], [7.514, 6.296, 18.848], [4.797, 4.581, 16.692], [8.965, 1.045, 20.628], [3.635, 2.943, 16.928], [6.435, 8.044, 20.428], [1.847, 8.207, 16.653], [1.236, 9.796, 22.386], [9.86, 9.304, 15.082], [6.487, 6.299, 22.387], [7.586, 4.506, 16.907], [2.336, 9.833, 18.728], [6.156, 4.544, 18.331], [1.899, 0.437, 16.359], [4.505, 1.039, 16.746], [0.767, 8.072, 18.38], [0.987, 4.565, 18.333], [2.602, 6.3, 20.913], [5.188, 1.046, 22.015], [4.044, 9.796, 22.44], [6.483, 2.796, 22.385], [3.577, 9.728, 17.077], [8.796, 9.983, 16.947], [9.296, 6.294, 22.438], [1.185, 4.547, 20.43], [4.572, 7.996, 16.866], [7.852, 2.794, 20.914], [7.853, 6.294, 20.913], [4.042, 2.8, 22.441], [7.545, 9.735, 18.622], [2.348, 2.674, 18.567], [8.95, 6.151, 15.048], [8.963, 4.542, 20.629], [7.585, 2.845, 18.853], [2.602, 2.799, 20.913], [6.435, 1.046, 20.429], [-0.196, 2.864, 18.528], [5.188, 4.548, 22.016], [8.758, 2.817, 17.193], [6.433, 4.548, 20.43], [5.002, 6.24, 18.552], [1.185, 1.049, 20.428], [8.964, 8.045, 20.626], [6.103, 8.002, 18.302], [7.238, 7.596, 16.675], [2.317, 6.367, 18.69], [6.071, 1.049, 18.321], [9.628, 8.072, 17.211], [3.714, 8.048, 20.626], [9.295, 9.794, 22.44], [0.902, 1.037, 18.238], [-0.211, 6.187, 18.641], [3.577, 6.224, 17.011], [5.032, 9.789, 18.536], [7.579, 1.773, 14.001], [1.246, 9.536, 15.062], [10.154, 4.643, 16.646], [3.637, 1.223, 13.557], [3.129, 2.883, 14.904], [7.453, 1.299, 16.923], [7.867, 4.209, 12.757], [7.646, 7.876, 14.553], [5.051, 2.821, 18.487], [9.321, 3.443, 14.712], [2.538, 4.462, 13.681]]}, "notes_on_the_results": {"known_limit": "Where our DFT code holds a lanthanide's 4f shell in the core, it uses pslibrary's PAW files with an added f projector. That projector was set by agreement with VASP, so a repeat in VASP isn't wholly independent. "}, "run_times": ["melt and quench of 2 cells with the learned potential PET-MAD, 64 runs (155 atoms): 1,913 to 5,503 s each on 4 vCPUs (AMD EPYC, Intel Xeon).", "r²SCAN relaxation in our DFT code, 128 runs (155 atoms): 96 to 713 s each on 16 vCPUs (AMD EPYC, Intel Xeon).", "HSE06 single point in our DFT code, 4 runs (155 atoms): 552 to 812 s each on 16 vCPUs (AMD EPYC)."]}